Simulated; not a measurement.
{"formula": "MnCu12Ga3", "space_group": "P4/mmm", "property": "relaxed structure and formation energy", "method": {"name": "r²SCAN", "program": "dft", "known_error": "On magnetic metals in our tests, it missed measured formation enthalpies by 0.08 eV per atom and volumes by 2% on average. Its competing phases and elements may have used any of our builds. Put on one zero, their energies agreed within 0.13 meV per atom in nine of ten, but about one magnetic run in fifty ended in another state."}, "notes": ["A learned potential took the relaxation's first steps, and DFT finished it. No distortion of lower symmetry was looked for, except any that an order of spins or orbitals brings, so the crystal may be unstable against one.", "The hull is built from a list of measured and predicted phases of these elements, in the same method. Most of those were relaxed by a learned potential and then loosely by DFT, which in a few left the potential's cell as it was.", "In our tests the cohesive energies of 22 transition metals missed by 0.4 eV per atom on average, and a compound carries its elements' errors in proportion.", "The states at the Fermi level are averaged over about 0.1 eV.", "A label such as Cu1 counts that element's sites, in the structure's order.", "The formation energy is relative to antiferromagnetic δ-Mn (lower in r²SCAN than its usual form), fcc Cu and α-Ga.", "Our list of phases has no other structure of this formula, so none was compared.", "r²SCAN can give a metal moments that are too large, or that the real one lacks, and can choose the wrong order."], "values": {"formation_energy_eV_per_atom": -0.072, "energy_above_hull_meV_per_atom": 29, "cohesive_energy_eV_per_atom": 3.73, "band_gap_eV": 0.0, "states_at_fermi_level_per_eV_per_atom": 0.29, "unenhanced_sommerfeld_coefficient_mJ_per_K2_per_mol_of_atoms": 0.68, "density_g_per_cm3": 8.73, "volume_Å3_per_atom": 12.2, "magnetic_order": "antiferromagnetic", "kind_of_order_is_decided_in_this_method": true, "net_moment_μB_per_formula_unit": 0.0, "dimensions_of_bonding": 3, "is_polar": false, "nearest_neighbours_Å": {"Cu–Cu": 2.56, "Cu–Ga": 2.56, "Mn–Cu": 2.59}, "neighbours": {"Mn": "12 Cu (8 at 2.59 and 4 at 2.60 Å) [cuboctahedron]", "Cu1": "8 Cu at 2.59 Å and 4 Mn at 2.60 Å [cuboctahedron]", "Cu2, Cu3 and Cu5": "8 Cu at 2.56 to 2.60 Å and 4 Ga at 2.57 to 2.60 Å [cuboctahedron]", "Cu4": "2 Ga at 2.56 Å, 8 Cu (4 at 2.59 and 4 at 2.60 Å) and 2 Mn at 2.59 Å [cuboctahedron]", "Ga1 and Ga2": "12 Cu at 2.56 to 2.60 Å [cuboctahedron]"}, "shortest_distances_of_other_pairs_Å": {"Ga–Ga": 3.62, "Mn–Ga": 3.62, "Mn–Mn": 3.67}, "lowest_mixture_of_other_formulas": [{"formula": "Cu4Ga", "space_group": "Pnma", "share_of_atoms": 0.625, "formation_energy_eV_per_atom": -0.087, "structure_is_by_analogy": true}, {"formula": "Cu5Ga", "space_group": "P-62m", "share_of_atoms": 0.188, "formation_energy_eV_per_atom": -0.075, "structure_is_by_analogy": true}, {"formula": "Mn2Cu3Ga", "space_group": "R-3m", "share_of_atoms": 0.188, "formation_energy_eV_per_atom": -0.174, "structure_is_from": "the Materials Project"}], "energy_above_that_mixture_meV_per_atom": 29}, "structure": {"cell": {"a": 3.671, "c": 14.485}, "sites": [["Mn", "1a", 0, 0, 0], ["Cu", "1c", 0.5, 0.5, 0], ["Cu", "1d", 0.5, 0.5, 0.5], ["Cu", "2h", 0.5, 0.5, 0.2524], ["Cu", "4i", 0, 0.5, 0.1266], ["Cu", "4i", 0, 0.5, 0.3755], ["Ga", "1b", 0, 0, 0.5], ["Ga", "2g", 0, 0, 0.2501]], "relaxed_in": "r²SCAN", "before_relaxation": {"source": "a calculated one from the Alexandria database", "space_group": "P4/mmm", "cell": {"a": 3.688, "c": 14.876}, "sites": [["Mn", "1a", 0, 0, 0], ["Cu", "1c", 0.5, 0.5, 0], ["Cu", "1d", 0.5, 0.5, 0.5], ["Cu", "2h", 0.5, 0.5, 0.2517], ["Cu", "4i", 0, 0.5, 0.1246], ["Cu", "4i", 0, 0.5, 0.3748], ["Ga", "1b", 0, 0, 0.5], ["Ga", "2g", 0, 0, 0.2485]]}}, "notes_on_the_results": {"notes": ["The relaxed crystal is itself among the listed phases, one from Alexandria."]}, "run_times": {"relaxation_and_ground_state": ["The learned potential PET-OMat, first guess at the structure, which DFT may not use (16 atoms): 8 s on 4 vCPUs (Intel Xeon).", "r²SCAN single point, 8 runs (spin-polarised): from 9 s (16 atoms, 50 k-points) to 1.9 min (32 atoms, 128 k-points, light settings) on 4 vCPUs (Intel Xeon), summing to 9.6 min.", "r²SCAN single point, 2 runs (32 atoms, 800 k-points, spin-polarised): 1.9 to 2.1 min each on 16 vCPUs (AMD EPYC).", "r²SCAN relaxation (16 atoms, 196 k-points, spin-polarised, 6 steps): 60 s on 4 vCPUs (Intel Xeon 6975P-C).", "r²SCAN relaxation, 2 runs (32 atoms, spin-polarised): 53 s (96 k-points, 5 steps) and 2.0 min (800 k-points, 4 steps) on 16 vCPUs.", "r²SCAN relaxation (32 atoms, 800 k-points, spin-polarised, 5 steps): 14 s on one H100 GPU.", "r²SCAN single point with band energies (32 atoms, 800 k-points, bands at 96 k-points, spin-polarised): 4.0 min on 16 vCPUs (Intel Xeon).", "Together these used 3.6 vCPU-hours and 14 s of an H100."]}}